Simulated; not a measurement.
{"formula": "Rb2LiScBr6", "space_group": "Fm-3m", "property": "spin–orbit splittings at the band edges", "method": {"name": "r²SCAN with spin–orbit coupling", "program": "dft", "known_error": "In our tests on 11 semiconductors with no atom heavier than tellurium, r²SCAN's split-off energies were typically 5% under the measured ones (in Carrier and Wei, arXiv:cond-mat/0403409), while its gaps are usually too narrow, and its spin splittings have had only one test against measurement (Sakano et al., arXiv:1205.3005)."}, "notes": ["The bands, and so the gap, were made self-consistent with spin–orbit coupling, with no atom moved.", "The crystal has an inversion, which with time reversal keeps every level twofold, so no band's spins are split.", "The remaining notes are on the crystal's structure and ground state.", "The gap of a halide in r²SCAN+rVV10 is typically 25 to 35% too narrow, by our tests."], "values": {"r²SCAN_gap_without_the_coupling_eV": 3.39, "r²SCAN_gap_with_the_coupling_eV": 3.28, "valence_top_at": "Γ", "conduction_bottom_at": "Γ", "valence_split_off_energy_eV": 0.28, "valence_spin_splitting_meV": 0, "valence_spin_splitting_coefficient_α_eV_Å": 0, "conduction_split_off_energy_eV": 0.029, "conduction_spin_splitting_meV": 0, "conduction_spin_splitting_coefficient_α_eV_Å": 0}, "structure": {"cell": {"a": 10.617}, "sites": [["Rb", "8c", 0.25, 0.25, 0.25], ["Li", "4a", 0, 0, 0], ["Sc", "4b", 0.5, 0.5, 0.5], ["Br", "24e", 0.2522, 0, 0]], "relaxed_in": "r²SCAN+rVV10", "starting_structure": "a calculated one from the Alexandria database"}, "ground_state": {"method": "r²SCAN+rVV10", "program": "dft", "energy_above_hull_meV_per_atom": 0, "magnetic_order": "none"}, "notes_on_the_results": {"notes": ["Without the coupling, the valence edge at Γ is a threefold level. With it, the edge there is fourfold, counting spins, and a twofold level lies 277 meV lower, which is the split-off energy.", "Without the coupling, the conduction edge at Γ is a threefold level. With it, the edge there is fourfold, counting spins, and a twofold level lies 29 meV higher, which is the split-off energy."]}, "run_times": {"this_property": ["r²SCAN single point, 2 runs (10 atoms): 3 s (3×3×3 k-mesh) and 5 s (5×5×5 k-mesh) on 4 vCPUs (Intel Xeon).", "r²SCAN single point with band energies, 2 runs (10 atoms, 3×3×3 k-mesh): 5 s (bands at 20 k-points) and 9 s (bands at 2 k-points) on 4 vCPUs.", "r²SCAN+SOC single point with band energies (10 atoms, 3×3×3 k-mesh, with a search for the band edges over many further k-points): 8 s on 16 vCPUs (Intel Xeon).", "Together these used 3.6 vCPU-minutes."]}}